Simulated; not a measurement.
{"formula": "MnInBrCl2", "space_group": "P2_1/m", "property": "altermagnetism and spin splitting", "method": {"name": "r²SCAN+U+rVV10 (U = 1.7 eV on Mn)", "program": "dft", "known_error": "Its classing of a given order agreed with a second analysis for all 137 antiferromagnets in our tests, so it is as sure as the calculated order and structure."}, "notes": ["In the calculated order, spins are opposed in half of the Mn–Mn pairs at 3.84 Å and in all at 5.10 Å. The real crystal's pattern can be another.", "The remaining notes are on the crystal's structure and ground state.", "In our tests on five chlorides and bromides, the gap in r²SCAN with a U was up to 1.5 eV too narrow.", "r²SCAN+U+rVV10 can choose the wrong magnetic order, or give one to a crystal that really has none."], "caution": "The crystal's structure or ground state is in some doubt; see the notes after the results.", "values": {"is_altermagnet": false, "largest_spin_moment_within_a_sphere_μB": 4.36}, "structure": {"cell": {"a": 7.991, "b": 5.1, "c": 7.369, "beta": 108.1}, "sites": [["Mn", "2e", 0.048, 0.25, 0.2048], ["In", "2e", 0.4557, 0.25, 0.7714], ["Br", "2e", 0.7997, 0.25, 0.3416], ["Cl", "2e", 0.3571, 0.25, 0.3577], ["Cl", "2e", 0.9627, 0.25, 0.8532]], "relaxed_in": "r²SCAN+U+rVV10 (U = 1.7 eV on Mn)", "starting_structure": "a calculated one from the Alexandria database"}, "ground_state": {"method": "r²SCAN+U+rVV10", "program": "dft", "energy_above_hull_meV_per_atom": 71, "magnetic_order": "antiferromagnetic"}, "notes_on_the_results": {"notes": ["It isn't an altermagnet, since a translation takes one spin's atoms to the other's, which makes the two spins' bands the same at every k-point. None of the orders that were searched is one.", "The remaining notes are on the crystal's structure and ground state.", "The crystal's relaxation moved far from the starting structure."]}}